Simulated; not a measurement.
{"formula": "Ca2CeHfAs4", "space_group": "P2/m", "property": "electric field gradients and quadrupole couplings", "method": {"name": "r²SCAN", "program": "dft", "known_error": "In our tests on 74 crystals, 83 quadrupole couplings of various elements lay typically 10% from the measured ones, and within 25% four times in five, though small ones can be far off."}, "notes": ["The gradients are for atoms at rest. Vzz is the tensor's principal value of largest size. A coupling is the size of eQVzz/h, for the isotope's tabulated quadrupole moment Q (Stone, IAEA, INDC(NDS)-0833, 2021). A site's number counts its element's sites in the structure's order.", "Spin–orbit coupling is left out, which can move the gradients at and beside Ce and Hf. In our tests it moved some heavy elements' by next to nothing, and Bi's in Bi₂Se₃ by over half.", "The remaining notes are on the crystal's structure and ground state.", "r²SCAN leaves the 4f electron of trivalent Ce at the Fermi level, which can make an insulator a metal. A partly filled 4f shell has several states in r²SCAN, and a calculation can end in one that is up to 0.1 eV per atom above the lowest."], "caution": "Some of these results are doubtful; see the notes after them.", "structure": {"cell": {"a": 7.088, "b": 4.094, "c": 7.191, "beta": 109.01}, "sites": [["Ca", "1a", 0, 0, 0], ["Ca", "1e", 0.5, 0.5, 0], ["Ce", "1f", 0, 0.5, 0.5], ["Hf", "1g", 0.5, 0, 0.5], ["As", "2m", 0.2574, 0, 0.7309], ["As", "2n", 0.2699, 0.5, 0.2747]], "relaxed_in": "r²SCAN", "starting_structure": "a calculated one from the Alexandria database"}, "values": {"sites": {"Ca1": {"Vzz_1e21_V_per_m2": 0.32, "asymmetry": 0.98, "isotope": "43Ca", "quadrupole_coupling_size_MHz": 0.313, "highest_NQR_line_MHz": 0.06}, "Ca2": {"Vzz_1e21_V_per_m2": -0.37, "asymmetry": 0.7, "isotope": "43Ca", "quadrupole_coupling_size_MHz": 0.363, "highest_NQR_line_MHz": 0.074}, "Ce": {"Vzz_1e21_V_per_m2": null}, "Hf": {"Vzz_1e21_V_per_m2": -4.63, "asymmetry": 0.23, "isotope": "177Hf", "quadrupole_coupling_size_MHz": 377, "highest_NQR_line_MHz": 80.4}, "As1": {"Vzz_1e21_V_per_m2": 2.98, "asymmetry": 0.56, "Vzz_axis": "along its bonds to Ca and Hf", "isotope": "75As", "quadrupole_coupling_size_MHz": 22.4, "highest_NQR_line_MHz": 11.8}, "As2": {"Vzz_1e21_V_per_m2": -3.35, "asymmetry": 0.43, "Vzz_axis": "along its bonds to Ca and Ce", "isotope": "75As", "quadrupole_coupling_size_MHz": 25.2, "highest_NQR_line_MHz": 13.0}}}, "ground_state": {"method": "r²SCAN", "program": "dft", "energy_above_hull_meV_per_atom": 18, "magnetic_order": "none"}, "notes_on_the_results": {"notes": ["In 10²¹ V/m², Vzz comes out as +2.5 (asymmetry 0.23) at Ce. That isn't given as a value, since the f shell may be partly filled, and this calculation can't be relied on for which of its orbitals are filled.", "By Löwdin's projections, As1's p orbital along the axis of Vzz holds 1.35 electrons, and the two across it 1.32 each on average; As2's p orbital along the axis of Vzz holds 1.32 electrons, and the two across it 1.35 each on average. These counts move charge from anions to cations, so they compare only between sites with like neighbours, and to about 0.03 electron. In our tests an imbalance of under 0.2 electron followed the gradient poorly.", "Where the asymmetry is near 1, Vzz's sign and axis say little.", "The remaining notes are on the crystal's structure and ground state.", "In r²SCAN, a gap as narrow as this crystal's is often half the real one, or less.", "Its Ce comes out tetravalent, with no moment, which is doubtful in a compound without N, O, F or Cl: in our tests Ce was trivalent in all 30 such compounds that had a gap and a measured structure, though most of their formulas ask for that. So the real crystal, if it exists, may have moments on Ce, and then a narrower gap or none, whatever the method's usual error."]}, "run_times": {"this_property": ["r²SCAN single point with electric field gradients (8 atoms, 210 k-points): 43 s on 4 vCPUs (Intel Xeon).", "r²SCAN single point (8 atoms, 210 k-points): 49 s on 4 vCPUs (Intel Xeon).", "Together these used 6.1 vCPU-minutes."]}}